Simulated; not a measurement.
{"series": "Decomposition of MOF in the gas", "what_changes": "the metal M", "about": "These values are gathered from the members' own records, and the series may have further members that aren't given here. A pair of members is compared in the methods that have both. The methods disagree on it if two put it in opposite orders, each by more than any stated margin, and it's otherwise too close to tell if one is within that margin. Signs are counted likewise. A percentage is null where the mean size is within the margin. Agreement between methods doesn't show that they're right.", "quantities": [{"quantity": "log10 of the forward rate per second of the first step of decomposition, or of a ceiling on it, at 300 °C", "methods_and_checks": ["Single points in Gaussian bases in the DFT code, on PBE0-D3(BJ) structures, for the single steps that a search with the learned potential OrbMol-v2 found likeliest. Saddles have transition-state theory's rates, and bonds that break without one a ceiling, from rejoining at every collision. The rates are for 10 Pa of the vapour in 100 Pa of N2, and are forward ones alone, so less is lost where the products rejoin. Surfaces, chains and routes of several steps aren't counted, and can be far faster. Against 5 measured rates of silanes' and aluminium alkyls' eliminations at high pressure, the rates were off by a mean factor of 18.1 in ωB97M-V, 19.8 in PBE0-D3(BJ) and 86.0 in r²SCAN-D4. As free-energy barriers, in ωB97M-V, 8 differences between them of over 0.2 eV (0.68 on average) were 29% off, and 100% had the right sign. So ωB97M-V missed our pass mark (tenfold, with differences under 50% off and 85% right in sign). No transition metal's rate was checked, nor the slowing at low pressure."], "members": [{"member": "MoOF", "note": "In ωB97M-V at 300 °C the fastest is MoOF → MoO + F, which has only a ceiling. It's for single molecules, with no oligomer counted.", "ωB97M-V": -43.3, "PBE0-D3(BJ)": -41.9, "r²SCAN-D4": -43.1, "ωB97M(2)": -43.6, "CCSD(T)": -43.2}, {"member": "RuOF", "note": "In ωB97M-V at 300 °C the fastest is RuOF → RuO + F, which has only a ceiling. It's for single molecules, with no oligomer counted. Its own record has doubts.", "ωB97M-V": -32.6, "PBE0-D3(BJ)": -29.4, "r²SCAN-D4": -30.0, "ωB97M(2)": -34.6, "CCSD(T)": -32.4}, {"member": "WOF", "note": "In ωB97M-V at 300 °C the fastest is WOF → WO + F, which has only a ceiling. It's for single molecules, with no oligomer counted. Its own record has doubts.", "ωB97M-V": -41.2, "PBE0-D3(BJ)": -42.9, "r²SCAN-D4": -45.8, "ωB97M(2)": -41.5, "CCSD(T)": -40.6}], "agreement": {"margin": 0.5, "all methods": {"on_each_member's_sign": {"agree": 3, "disagree": 0}, "on_each_pair's_order": {"agree": 2, "disagree": 1}}, "PBE0-D3(BJ) against ωB97M-V": {"on_each_member's_sign": {"agree": 3, "disagree": 0}, "on_each_pair's_order": {"agree": 2, "disagree": 1}, "mean_difference": 0.967, "mean_absolute_difference_as_percent_of_the_mean_size": 5.4, "mean_absolute_difference_in_changes_between_members_as_percent_of_their_mean_size": 45.8}, "r²SCAN-D4 against ωB97M-V": {"on_each_member's_sign": {"agree": 3, "disagree": 0}, "on_each_pair's_order": {"agree": 2, "disagree": 1}, "mean_difference": -0.6, "mean_absolute_difference_as_percent_of_the_mean_size": 6.3, "mean_absolute_difference_in_changes_between_members_as_percent_of_their_mean_size": 67.3}, "ωB97M(2) against ωB97M-V": {"on_each_member's_sign": {"agree": 3, "disagree": 0}, "on_each_pair's_order": {"agree": 3, "disagree": 0}, "mean_difference": -0.867, "mean_absolute_difference_as_percent_of_the_mean_size": 2.2, "mean_absolute_difference_in_changes_between_members_as_percent_of_their_mean_size": 15.9}, "CCSD(T) against ωB97M-V": {"on_each_member's_sign": {"agree": 3, "disagree": 0}, "on_each_pair's_order": {"agree": 3, "disagree": 0}, "mean_difference": 0.3, "mean_absolute_difference_as_percent_of_the_mean_size": 0.8, "mean_absolute_difference_in_changes_between_members_as_percent_of_their_mean_size": 4.7}}}]}